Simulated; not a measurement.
{"formula": "ScCoIn2", "space_group": "Cmcm", "property": "electric field gradients and quadrupole couplings", "method": {"name": "r²SCAN", "program": "dft", "known_error": "In our tests on 74 crystals, none a known magnet or with a U, 83 quadrupole couplings lay typically 10% from the measured ones, but small ones can be far off, and in four salts with nearly degenerate d orbitals Fe's Mössbauer splittings were mostly 1.6 to 3 times too large."}, "notes": ["The gradients are for atoms at rest. Vzz is the tensor's principal value of largest size. A coupling is the size of eQVzz/h, for the isotope's tabulated quadrupole moment Q (Stone, IAEA, INDC(NDS)-0833, 2021).", "Spin–orbit coupling is left out, which can move the gradients at and beside In. In our tests it moved some heavy elements' by next to nothing, and Bi's in Bi₂Se₃ by over half.", "The gradients are those of the magnetic state, whose order, uneven filling of the orbitals or slight distortion can give a site a gradient or an asymmetry that the structure's symmetry forbids. Where it makes a site's atoms differ, the largest is given. An NQR line leaves out the hyperfine field of that order, which would split it.", "The remaining notes are on the crystal's structure and ground state.", "r²SCAN puts the magnetic metals Cr, Fe and Co too low in energy beside many of their compounds, so one that has been made can seem unstable, most of all where that element is among its competing phases.", "A non-collinear magnetic order, of which none was calculated, may be lower.", "r²SCAN can give a metal moments that are too large, or that the real one lacks, and can choose the wrong order."], "caution": "Some of these results are doubtful; see the notes after them.", "structure": {"cell": {"a": 3.431, "b": 10.595, "c": 8.398}, "sites": [["Sc", "4c", 0, 0.0641, 0.25], ["Co", "4c", 0, 0.7601, 0.25], ["In", "8f", 0, 0.3619, 0.044]], "relaxed_in": "r²SCAN", "starting_structure": "a guess, made by putting other elements into a known structure and scaling its cell"}, "values": {"sites": {"Sc": {"Vzz_1e21_V_per_m2": 3.34, "asymmetry": 0.17, "isotope": "45Sc", "quadrupole_coupling_size_MHz": 17.8, "highest_NQR_line_MHz": 3.79}, "Co": {"Vzz_1e21_V_per_m2": 4.66, "asymmetry": 0.36, "isotope": "59Co", "quadrupole_coupling_size_MHz": 47.4, "highest_NQR_line_MHz": 10.0}, "In": {"Vzz_1e21_V_per_m2": -11.4, "asymmetry": 0.27, "Vzz_axis": "at 47° to its shortest bond (to Co)", "isotope": "115In", "quadrupole_coupling_size_MHz": 212, "highest_NQR_line_MHz": 35.1}}}, "ground_state": {"method": "r²SCAN", "program": "dft", "energy_above_hull_meV_per_atom": 87, "magnetic_order": "antiferromagnetic"}, "notes_on_the_results": {"notes": ["By Löwdin's projections, In's p orbital along the axis of Vzz holds 0.94 electrons, and the two across it 0.75 each on average. These counts move charge from anions to cations, so they compare only between sites with like neighbours, and to about 0.03 electron. In our tests an imbalance of under 0.2 electron followed the gradient poorly.", "At Sc and Co, a coarser mesh of k-points may change the gradient by up to a quarter, or by 0.04 × 10²¹ V/m² where it is small.", "The remaining notes are on the crystal's structure and ground state.", "The crystal's relaxation moved far from the starting structure."]}, "run_times": {"this_property": ["r²SCAN single point with electric field gradients, 2 runs (8 atoms, spin-polarised): 76 s (1,280 k-points) and 2.5 min (2,688 k-points) on 16 vCPUs (AMD EPYC).", "r²SCAN single point (8 atoms, 576 k-points, spin-polarised): 58 s on 16 vCPUs (AMD EPYC).", "Together these used 76 vCPU-minutes."]}}